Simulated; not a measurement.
{"formula": "ScHfGa2", "space_group": "P4/mmm", "property": "electric field gradients and quadrupole couplings", "method": {"name": "r²SCAN", "program": "dft", "known_error": "In our tests on 74 crystals, none a known magnet or with a U, 83 quadrupole couplings lay typically 10% from the measured ones, but small ones can be far off, and in four salts with nearly degenerate d orbitals Fe's Mössbauer splittings were mostly 1.6 to 3 times too large."}, "notes": ["The gradients are for atoms at rest. Vzz is the tensor's principal value of largest size. A coupling is the size of eQVzz/h, for the isotope's tabulated quadrupole moment Q (Stone, IAEA, INDC(NDS)-0833, 2021).", "Spin–orbit coupling is left out, which can move the gradients at and beside Hf. In our tests it moved some heavy elements' by next to nothing, and Bi's in Bi₂Se₃ by over half.", "The gradients are those of the magnetic state, whose order, uneven filling of the orbitals or slight distortion can give a site a gradient or an asymmetry that the structure's symmetry forbids. Where it makes a site's atoms differ, the largest is given. An NQR line leaves out the hyperfine field of that order, which would split it.", "The remaining notes are on the crystal's structure and ground state.", "r²SCAN can give a metal moments that are too large, or that the real one lacks, and can choose the wrong order."], "caution": "Some of these results are doubtful; see the notes after them.", "structure": {"cell": {"a": 3.015, "c": 8.044}, "sites": [["Sc", "1a", 0, 0, 0], ["Hf", "1b", 0, 0, 0.5], ["Ga", "2h", 0.5, 0.5, 0.2515]], "relaxed_in": "r²SCAN", "starting_structure": "a calculated one from the Alexandria database"}, "values": {"sites": {"Sc": {"Vzz_1e21_V_per_m2": 0.12, "asymmetry": 0.0, "isotope": "45Sc", "quadrupole_coupling_size_MHz": 0.655, "highest_NQR_line_MHz": 0.14}, "Hf": {"Vzz_1e21_V_per_m2": 11.0, "asymmetry": 0.0, "isotope": "177Hf", "quadrupole_coupling_size_MHz": 899, "highest_NQR_line_MHz": 193}, "Ga": {"Vzz_1e21_V_per_m2": -8.92, "asymmetry": 0.0, "Vzz_axis": "along c", "isotope": "69Ga", "quadrupole_coupling_size_MHz": 36.9, "highest_NQR_line_MHz": 18.4}}}, "ground_state": {"method": "r²SCAN", "program": "dft", "energy_above_hull_meV_per_atom": 108, "magnetic_order": "ferromagnetic", "kind_of_order_is_decided_in_this_method": false}, "notes_on_the_results": {"notes": ["By Löwdin's projections, Ga's p orbital along the axis of Vzz holds 0.97 electrons, and the two across it 0.73 each on average. These counts move charge from anions to cations, so they compare only between sites with like neighbours, and to about 0.03 electron. In our tests such counts followed large changes of a gradient, but not always those of about 10%.", "At Sc and Hf, a coarser mesh of k-points may change the gradient by up to a quarter, or by 0.04 × 10²¹ V/m² where it is small.", "The remaining notes are on the crystal's structure and ground state.", "The magnetic order is undecided, since the lowest states are too close to rank with confidence."]}, "run_times": {"this_property": ["r²SCAN single point with electric field gradients, 2 runs (4 atoms, spin-polarised): 57 s (5,054 k-points) and 87 s (13,520 k-points) on 16 vCPUs (Intel Xeon).", "r²SCAN single point (4 atoms, 3,072 k-points, spin-polarised): 2.2 min on 4 vCPUs (Intel Xeon).", "Together these used 47 vCPU-minutes."]}}